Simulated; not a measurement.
{"formula": "Y4SnGe2", "space_group": "I-42d", "property": "optical response and colour of a metal", "method": {"name": "r²SCAN", "program": "dft", "known_error": "In our tests on 21 metals, its reflectance near 633 nm missed the measured one by 4 percentage points in the median, but by 19 to 28 in copper, TiN and AuAl₂, and in an earlier test by 38 in VN."}, "notes": ["The spectrum is that of independent particles, without local fields or spin–orbit coupling. The free electrons' damping isn't calculated, but taken as 0.1 eV. The transitions between bands are smeared by 0.1 eV, and their lifetimes, which would smooth peaks and dips, are left out.", "A reflectance is a flat surface's at normal incidence, and the colour is that of its mirror reflection in daylight. They and ε are means over polarisations. The film is free-standing and has that mean ε, and the sunlight is AM1.5G. The sphere is far smaller than the wavelength, and a value for a range is a mean over photon energy. The dip is the lowest clear local minimum from 390 to 750 nm, and its place is only rough."], "caution": "Some of these results are doubtful; see the notes after them.", "values": {"unscreened_plasma_energy_of_free_electrons_eV": null, "polarisation_of_plasmon_and_onset": "none, as they are those of the mean ε", "lowest_plasmon_eV": null, "interband_onset_eV": null, "reflectance_percent": {"450 nm": 38, "550 nm": 46, "633 nm": 47, "650 nm": 47}, "permittivity_at_633_nm": {"ε1": 3.9, "ε2": 17}, "dip_in_reflectance": {"wavelength_nm": 450, "reflectance_percent": 38}, "interband_ε2": {"0.5 eV": 16, "0.75 eV": 20, "1 eV": 28, "1.25 eV": 33, "1.5 eV": 23, "2 eV": 16, "3 eV": 11, "5 eV": 7.8}, "colour_CIELAB": {"L*": 73, "a*": -1, "b*": 8, "C*": 8}, "sunlight_absorbed_by_an_opaque_piece_percent": 51, "daylight_through_a_10_nm_film_percent": 31, "width_of_hyperbolic_range_eV": 0.0, "absorption_of_a_small_sphere_in_water_um2_per_um3": {"400 to 700 nm": 16, "700 to 1350 nm": 4.9}, "mean_interband_ε2_from_800_to_2500_nm": 25}, "structure": {"cell": {"a": 9.043, "c": 8.935}, "sites": [["Y", "16e", 0.0664, 0.1786, 0.3147], ["Sn", "4a", 0, 0, 0], ["Ge", "8d", 0.3731, 0.25, 0.125]], "relaxed_in": "r²SCAN", "starting_structure": "a calculated one from the Alexandria database"}, "ground_state": {"method": "r²SCAN", "program": "dft", "energy_above_hull_meV_per_atom": 21, "magnetic_order": "none"}, "notes_on_the_results": {"notes": ["In this method it is a semimetal, whose few free carriers depend on how the Fermi level is smeared. Their plasma energy comes out about 0.8 eV (0.8 across c and 0.9 along c), which is too rough to count as a value, and the plasmon gets none either.", "Up to 8 eV, the mean ε₂ of the transitions between bands has a local peak of 33 at 1.2 eV. It is already over 1 at 0.3 eV, the lowest energy that is looked at, so no onset is given.", "The absorption of a small sphere of it in water has no strong, clear peak between 0.5 and 5 eV, but rises to 60 μm² per μm³ by 5 eV. The sphere's plasmon needs ε₁ near −3.5 and a small ε₂.", "From 4.33 eV to 4.77 eV, ε₁ is negative for one polarisation and positive for another, and that is the widest of several such stretches. But to count as hyperbolic it has to be larger in size than ε₂ in both, and no such range is 0.05 eV wide. Within that stretch it comes nearest at 4.42 eV, where ε is −0.48 + 9.9i across c and 0.50 + 10i along c."]}, "run_times": {"this_property": ["r²SCAN single point with independent-particle optics (14 atoms, 192 k-points, 227 bands, k·p interpolation between the k-points): 3.6 min on 4 vCPUs (AMD EPYC)."]}}